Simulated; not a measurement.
{"formula": "ZrTi4Mn5", "space_group": "P4/mmm", "property": "plasma frequency and Fermi velocity", "method": {"name": "r²SCAN", "program": "The DFT code and BoltzTraP2 26.3.1", "known_error": "In our tests on 28 metals, its plasma frequencies missed the measured ones by 13% in the median and were mostly too high, most of all in the magnets Fe and FeSn, at 1.7 and 2.6 times the measured."}, "notes": ["BoltzTraP2 interpolated the bands from 891 irreducible k-points. The sums over the Fermi surface are at 300 K, without spin–orbit coupling. The plasma frequency is Drude's, unscreened. All electrons are taken to have one mean free path λ, which isn't calculated. Correlations that make electrons heavier are left out.", "These are the figures of the magnetic order that is given, and can change much with that order.", "The remaining notes are on the crystal's structure and ground state.", "r²SCAN can give a metal moments that are too large, or that the real one lacks, and can choose the wrong order.", "r²SCAN's large moments on Mn made several metals' volumes over 5% too large in our tests."], "structure": {"cell": {"a": 3.05, "c": 16.294}, "sites": [["Zr", "1a", 0, 0, 0], ["Ti", "2g", 0, 0, 0.223], ["Ti", "2g", 0, 0, 0.4025], ["Mn", "1d", 0.5, 0.5, 0.5], ["Mn", "2h", 0.5, 0.5, 0.1237], ["Mn", "2h", 0.5, 0.5, 0.313]], "relaxed_in": "r²SCAN", "starting_structure": "a calculated one from the Alexandria database"}, "values": {"plasma_frequency_eV": 4.08, "rms_fermi_velocity_1e5_m_per_s": 3.28, "resistivity_times_mean_free_path_1e-16_ohm_m2": 10.3, "lowest_plasma_frequency_eV": 1.47, "highest_plasma_frequency_eV": 4.88, "resistivity_times_mean_free_path_along_best_axis_1e-16_ohm_m2": 7.24, "resistivity_times_mean_free_path_along_worst_axis_1e-16_ohm_m2": 68.8, "spin_polarisation_of_current_percent": -34}, "ground_state": {"method": "r²SCAN", "program": "dft", "energy_above_hull_meV_per_atom": 25, "magnetic_order": "ferrimagnetic"}, "notes_on_the_results": {"notes": ["The plasma frequency is 4.88 eV in the ab plane and 1.47 along c, with a root mean square of 4.08.", "The resistivity times λ is 7.24 × 10⁻¹⁶ Ω m² in the ab plane and 68.8 along c, with a harmonic mean of 10.3.", "The mean plasma frequency is 2.35 eV for the majority spin and 3.33 eV for the minority spin, which add in squares. In these sums the two spins have 0.18 and 0.72 states per eV and atom, with root-mean-square velocities of 4.24 and 2.99 × 10⁵ m/s. With one relaxation time, the current's spin polarisation is 34%, in favour of the minority spin."]}, "run_times": {"this_property": ["r²SCAN single point with band energies, 8 runs (10 atoms, 576 k-points, spin-polarised): from 18 s (bands at 63 k-points) to 34 s (bands at 320 k-points) on 16 vCPUs (AMD EPYC), summing to 3.5 min.", "BoltzTraP2, band interpolation and Boltzmann transport, 4 runs (10 atoms): from 6 s (22 bands, 63 irreducible k-points) to 13 s (23 bands, 891 irreducible k-points) on 4 vCPUs (Intel Xeon), summing to 32 s.", "Together these used 59 vCPU-minutes."]}}